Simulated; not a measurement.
{"material": "amorphous SiO₂/largely crystalline HfO₂ with an oxide layer of 50% V and 50% Y, at 3.6×10¹⁴ cations/cm²", "family": "thinner and thicker dipole layers between amorphous silica and largely crystalline hafnia", "design": {"dopant": "V", "codopant": "Y", "share": 50, "cations": 4}, "added_cations_1e14_per_cm2": {"V": 1.81, "Y": 1.81}, "method": "Learned potentials made this structure. NEP89 quenched the two films, and PET-MAD relaxed them, and then, with every mass set to 25 u, melted the middle of the stack at 5000 K, held it at 3200 K for 4.5 ps, cooled it to 1400 K in 9 ps and then to 100 K, and relaxed it. r²SCAN at 500 eV (PAW, Γ point, dipole correction) then relaxed it for up to 12 steps, towards 0.12 eV/Å. Atoms tagged 0 stayed where the potentials put them, and those tagged 2 moved as one body. The undoped stacks' and crystalline oxides' values were calculated beforehand in the DFT code, with the same PAW files. A threshold shift is the vacuum step of a blank, which is the same stack with a layer of HfO₂, less this stack's. The blank's layer has as many cations as this one. What HSE06 adds to the blank is taken from a blank with eight. No cell was tested for whether bonds still join the silica to the hafnia.", "check_against_measurements": "At this dose the method failed its check. With La, Al and Y, mean shifts from the blank were 0.165 V off, where predicting no shift gives 0.166, though the three came out in the measured order. From the stack with no layer, which wasn't the check's zero, they were 0.05 V off. The measured values were interpolated or scaled from other doses, and the other elements and quantities are unchecked at this one. No measured shift was compared for V. Measured with Y alone, in other stacks: −0.14 V for 0.1 nm of its oxide, and −0.22 V for 0.7 nm (Zheng et al., IEEE Transactions on Electron Devices, 2022).", "limits": "There is no silicon channel, gate metal or fixed charge, and the layer was put at the interface by hand. The potentials have no explicit long-range electrostatics. PET-MAD's energies favour large dipoles more than r²SCAN's do, so it probably exaggerates differences between layers. The slab's free faces can set its gap. The melt's height is fixed by an assumed volume for each oxide, which the added thickness mostly repeats.", "note": "This is one small glass. Its step scatters from glass to glass by 0.6 to 1.2 V, depending on the layer, so only the mean of many is a prediction. A state's shares are as the DFT code divides it among the atoms, and another division would give other shares.", "zero_of_the_shifts": "The blank only adds HfO₂ to HfO₂, which should shift nothing, yet its vacuum step lies 0.21 ± 0.05 V from that of the stack with no layer, for an unknown cause. So the zero of these shifts is unsure by about that much, and those from the blank were mostly more negative than the measured ones. This layer's mean shift is negative from the blank and positive from the stack with no layer, so the calculation doesn't show which way it moves a threshold.", "threshold_shift_of_all_cells_V": {"mean": -0.202, "standard_error": 0.075, "cells": 128, "mean_from_the_stack_with_no_layer": 0.011}, "r2SCAN": {"vacuum_step_hafnia_less_silica_eV": -1.505, "slab_gap_eV": 1.954, "highest_filled_state_shares": {"O": 0.96, "Si": 0.03, "Hf": 0.0, "Y": 0.01, "V": 0.0}, "lowest_empty_state_shares": {"O": 0.22, "Si": 0.0, "Hf": 0.03, "Y": 0.0, "V": 0.75}, "threshold_shift_V": 0.257, "largest_force_left_eV_per_angstrom": 0.101, "dopants": {"V": {"effective_coordination_number": 3.7, "oxygen_bond_angstrom": 1.749, "share_of_its_oxygens_on_Si": 0.11, "share_of_its_oxygens_on_Hf": 0.67}, "Y": {"effective_coordination_number": 4.42, "oxygen_bond_angstrom": 2.224, "share_of_its_oxygens_on_Si": 0.4, "share_of_its_oxygens_on_Hf": 0.5}}, "Si_O_Si_bridges": 43, "oxygens_on_one_Si": 10, "O_O_bonds": 0}, "structure_from_the_learned_potentials": {"cell_angstrom": [10.5, 10.5, 28.0], "elements": "O O O O O O O O O O Si O O Si O Si O Si Si Si O O Si O Si Si O O O O O O O O O Si Si Si Si O O O O Si Si Si Si O O O O O O Si O Si Si Si O Si Si O O O Si O O O O O O O Hf O O Hf O O O Hf Hf O Hf O Hf Hf Hf Hf O Hf O O Hf O O O Hf Hf Hf O O O O O O O O O O O O Hf Hf O Hf Hf O O O Hf O O Hf O O O O O Hf O O O O O O Hf O O Hf O O O O Hf O O Y Y O V O O V O O O", "tags": "000000101001100110010111001110000001011111110011010100101011101010111111111211222211112211212122112222211112221211221211111121212122122122112222111111111111", "positions_angstrom": [[5.554, 1.892, 6.233], [6.562, 4.452, 5.725], [10.26, 9.547, 7.671], [0.335, 1.472, 8.789], [4.855, 10.169, 7.598], [3.696, 0.195, 5.257], [1.159, 9.124, 12.687], [0.95, 10.071, 5.344], [1.384, 1.253, 15.822], [6.982, 8.707, 7.699], [5.445, 3.518, 6.528], [3.208, 7.646, 13.49], [5.916, 1.64, 13.599], [2.313, 3.588, 6.161], [0.058, 5.784, 7.936], [3.574, 7.162, 9.646], [9.452, 7.946, 11.947], [0.138, 5.9, 6.322], [1.889, 1.726, 8.393], [4.778, 7.348, 13.253], [4.656, 7.613, 8.503], [2.344, 6.632, 8.762], [1.781, 8.297, 13.948], [7.78, 3.612, 9.729], [2.177, 0.62, 5.717], [10.296, 10.442, 8.999], [6.216, 5.488, 10.177], [0.516, 9.831, 17.498], [7.056, 1.438, 11.312], [8.821, 9.131, 5.64], [3.919, 3.954, 6.07], [5.776, 3.847, 8.117], [0.394, 7.495, 5.972], [2.238, 0.575, 7.326], [6.264, 9.827, 5.457], [4.767, 9.46, 11.142], [7.304, 8.705, 6.085], [5.622, 1.805, 11.981], [1.03, 5.778, 9.272], [6.548, 7.328, 17.002], [8.807, 0.407, 9.608], [5.272, 5.812, 12.702], [3.499, 8.555, 10.573], [9.996, 6.425, 11.622], [7.601, 5.665, 6.168], [6.919, 4.729, 8.921], [8.62, 1.108, 11.064], [5.565, 7.264, 14.639], [7.612, 5.646, 7.79], [3.836, 5.854, 10.646], [9.173, 5.46, 5.721], [9.388, 2.607, 11.358], [2.057, 3.175, 7.709], [10.387, 9.056, 6.128], [0.447, 9.631, 10.246], [5.102, 0.3, 6.114], [5.101, 5.003, 11.249], [5.566, 8.991, 8.463], [1.216, 4.368, 10.009], [0.69, 10.23, 15.939], [8.39, 3.988, 11.206], [7.103, 7.134, 5.63], [5.046, 3.338, 11.53], [1.957, 2.213, 5.295], [10.348, 9.291, 11.746], [1.336, 4.87, 5.811], [5.857, 9.511, 9.952], [9.415, 0.109, 12.096], [10.408, 5.514, 12.883], [0.581, 6.786, 10.482], [2.618, 1.697, 9.811], [5.374, 8.526, 12.322], [2.948, 1.009, 14.604], [0.74, 4.126, 15.508], [1.569, 4.964, 18.098], [1.281, 7.362, 21.21], [8.411, 4.174, 15.336], [8.207, 1.864, 19.062], [8.281, 5.996, 22.686], [10.031, 4.697, 22.315], [4.784, 2.113, 21.214], [4.784, 5.993, 22.683], [0.995, 3.21, 17.178], [8.256, 9.879, 18.169], [9.867, 0.529, 18.605], [10.147, 5.683, 14.897], [6.529, 9.946, 22.312], [6.534, 4.7, 22.313], [3.059, 0.037, 17.881], [6.616, 0.541, 18.559], [6.53, 8.473, 20.921], [9.729, 4.156, 18.035], [1.28, 2.111, 21.215], [1.254, 7.273, 19.136], [1.28, 8.802, 22.736], [8.279, 0.744, 22.69], [4.951, 8.346, 16.314], [10.21, 6.058, 18.56], [10.029, 9.947, 22.314], [3.032, 3.223, 20.929], [10.031, 3.223, 20.927], [8.278, 8.803, 22.733], [4.785, 3.553, 22.74], [0.901, 7.21, 14.645], [4.354, 1.941, 15.639], [6.62, 1.795, 16.766], [1.232, 1.768, 19.067], [4.778, 0.744, 22.685], [10.031, 8.473, 20.923], [3.031, 8.474, 20.923], [5.532, 9.896, 17.426], [8.281, 7.361, 21.208], [6.962, 5.214, 14.272], [6.835, 4.192, 17.973], [4.78, 7.362, 21.209], [3.032, 4.697, 22.316], [9.879, 9.763, 15.19], [1.282, 5.992, 22.684], [9.854, 6.725, 16.736], [6.403, 6.098, 18.584], [3.353, 7.448, 16.874], [4.817, 7.265, 19.165], [5.028, 3.384, 17.035], [2.402, 1.951, 13.046], [8.282, 3.554, 22.74], [8.3, 6.815, 19.075], [10.028, 5.944, 20.728], [4.62, 0.521, 11.654], [8.281, 2.11, 21.215], [4.487, 4.989, 18.096], [1.28, 3.551, 22.743], [3.024, 0.695, 20.729], [5.619, 4.389, 15.461], [3.031, 5.946, 20.729], [10.027, 0.695, 20.73], [3.015, 6.354, 18.492], [4.781, 8.801, 22.736], [6.528, 0.695, 20.729], [8.296, 3.162, 17.063], [8.953, 5.461, 10.839], [1.278, 0.743, 22.688], [6.533, 5.945, 20.726], [6.534, 3.224, 20.926], [3.03, 9.948, 22.314], [4.848, 1.808, 19.034], [7.491, 4.171, 12.546], [8.506, 8.394, 16.195], [1.396, 2.662, 11.237], [8.287, 6.669, 14.576], [5.886, 0.746, 15.146], [4.584, 10.064, 14.849], [7.102, 10.144, 15.209], [3.046, 1.351, 18.732], [3.003, 2.738, 17.576], [2.012, 9.548, 15.044], [9.831, 1.818, 17.062]]}, "structure_after_r2SCAN": {"cell_angstrom": [10.5, 10.5, 28.0], "elements": "O O O O O O O O O O Si O O Si O Si O Si Si Si O O Si O Si Si O O O O O O O O O Si Si Si Si O O O O Si Si Si Si O O O O O O Si O Si Si Si O Si Si O O O Si O O O O O O O Hf O O Hf O O O Hf Hf O Hf O Hf Hf Hf Hf O Hf O O Hf O O O Hf Hf Hf O O O O O O O O O O O O Hf Hf O Hf Hf O O O Hf O O Hf O O O O O Hf O O O O O O Hf O O Hf O O O O Hf O O Y Y O V O O V O O O", "tags": "000000101001100110010111001110000001011111110011010100101011101010111111111211222211112211212122112222211112221211221211111121212122122122112222111111111111", "positions_angstrom": [[5.554, 1.892, 6.233], [6.562, 4.452, 5.725], [10.26, 9.547, 7.671], [0.335, 1.472, 8.789], [4.855, 10.169, 7.598], [3.696, 0.195, 5.257], [1.142, 9.219, 12.658], [0.95, 10.071, 5.344], [1.372, 1.411, 15.726], [6.982, 8.707, 7.699], [5.445, 3.518, 6.528], [3.204, 7.772, 13.454], [5.892, 1.778, 13.561], [2.313, 3.588, 6.161], [0.058, 5.784, 7.936], [3.55, 7.212, 9.628], [9.428, 8.009, 11.895], [0.138, 5.9, 6.322], [1.889, 1.726, 8.393], [4.76, 7.427, 13.205], [4.656, 7.613, 8.503], [2.334, 6.673, 8.734], [1.78, 8.417, 13.917], [7.786, 3.628, 9.726], [2.177, 0.62, 5.717], [10.296, 10.442, 8.999], [6.211, 5.518, 10.155], [0.507, 10.034, 17.429], [7.046, 1.492, 11.288], [8.821, 9.131, 5.64], [3.919, 3.954, 6.07], [5.776, 3.847, 8.117], [0.394, 7.495, 5.972], [2.238, 0.575, 7.326], [6.264, 9.827, 5.457], [4.759, 9.519, 11.104], [7.304, 8.705, 6.085], [5.606, 1.872, 11.935], [1.034, 5.816, 9.256], [6.538, 7.548, 16.907], [8.804, 0.43, 9.593], [5.249, 5.887, 12.665], [3.485, 8.621, 10.532], [9.975, 6.494, 11.565], [7.601, 5.665, 6.168], [6.919, 4.729, 8.921], [8.608, 1.16, 11.033], [5.554, 7.375, 14.586], [7.612, 5.646, 7.79], [3.816, 5.912, 10.63], [9.173, 5.46, 5.721], [9.382, 2.652, 11.34], [2.057, 3.175, 7.709], [10.387, 9.056, 6.128], [0.447, 9.65, 10.242], [5.102, 0.3, 6.114], [5.079, 5.06, 11.217], [5.566, 8.991, 8.463], [1.229, 4.415, 10.002], [0.685, 10.396, 15.861], [8.398, 4.037, 11.194], [7.103, 7.134, 5.63], [5.032, 3.402, 11.491], [1.957, 2.213, 5.295], [10.323, 9.353, 11.732], [1.336, 4.87, 5.811], [5.864, 9.553, 9.933], [9.396, 0.169, 12.074], [10.385, 5.614, 12.842], [0.576, 6.839, 10.446], [2.622, 1.705, 9.808], [5.382, 8.575, 12.265], [2.962, 1.142, 14.556], [0.748, 4.298, 15.418], [1.54, 5.193, 18.006], [1.254, 7.613, 21.093], [8.406, 4.37, 15.276], [8.18, 2.088, 18.951], [8.253, 6.247, 22.569], [10.004, 4.948, 22.198], [4.756, 2.364, 21.096], [4.756, 6.244, 22.565], [0.975, 3.432, 17.1], [8.227, 10.102, 18.062], [9.839, 0.738, 18.497], [10.114, 5.833, 14.831], [6.502, 10.196, 22.195], [6.506, 4.951, 22.196], [3.027, 0.281, 17.789], [6.601, 0.75, 18.447], [6.502, 8.724, 20.803], [9.712, 4.363, 17.96], [1.253, 2.362, 21.097], [1.23, 7.508, 19.022], [1.252, 9.053, 22.618], [8.252, 0.994, 22.572], [4.938, 8.542, 16.218], [10.191, 6.274, 18.461], [10.002, 10.198, 22.196], [3.005, 3.473, 20.812], [10.004, 3.474, 20.81], [8.251, 9.053, 22.615], [4.757, 3.804, 22.622], [0.899, 7.33, 14.603], [4.349, 2.061, 15.617], [6.632, 1.991, 16.677], [1.205, 1.992, 18.954], [4.75, 0.994, 22.568], [10.004, 8.723, 20.806], [3.004, 8.725, 20.806], [5.491, 10.142, 17.288], [8.253, 7.612, 21.091], [6.947, 5.368, 14.197], [6.809, 4.404, 17.886], [4.753, 7.612, 21.091], [3.005, 4.948, 22.198], [9.875, 9.932, 15.111], [1.254, 6.243, 22.566], [9.822, 6.908, 16.642], [6.377, 6.32, 18.478], [3.323, 7.664, 16.745], [4.793, 7.51, 19.042], [5.01, 3.584, 16.959], [2.477, 2.093, 12.995], [8.255, 3.805, 22.622], [8.274, 7.059, 18.966], [10.001, 6.195, 20.61], [4.619, 0.575, 11.629], [8.254, 2.361, 21.098], [4.468, 5.222, 17.985], [1.253, 3.802, 22.625], [2.996, 0.946, 20.611], [5.595, 4.548, 15.374], [3.004, 6.197, 20.612], [9.999, 0.946, 20.612], [2.99, 6.585, 18.371], [4.753, 9.052, 22.619], [6.501, 0.946, 20.612], [8.279, 3.366, 16.998], [8.952, 5.505, 10.791], [1.251, 0.993, 22.57], [6.505, 6.196, 20.608], [6.506, 3.475, 20.808], [3.002, 10.199, 22.196], [4.827, 2.039, 18.913], [7.496, 4.258, 12.522], [8.489, 8.56, 16.089], [1.409, 2.708, 11.212], [8.26, 6.833, 14.482], [5.881, 0.899, 15.108], [4.582, 10.208, 14.748], [7.101, 10.305, 15.137], [3.019, 1.599, 18.636], [2.978, 2.979, 17.477], [2.007, 9.684, 14.997], [9.817, 2.025, 16.962]]}, "run_times": ["melt and quench of 2 cells with the learned potential PET-MAD, 64 runs (156 atoms): 1,928 to 7,287 s each on 4 vCPUs (AMD EPYC, Intel Xeon).", "r²SCAN relaxation, 128 runs (156 atoms): 80 to 894 s each on 16 vCPUs (AMD EPYC, Intel Xeon).", "HSE06 single point, 4 runs (156 atoms): 507 to 569 s each on 16 vCPUs (AMD EPYC)."]}